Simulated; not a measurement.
{"formula": "LaCuSb2", "space_group": "P4/nmm", "property": "optical response and colour of a metal", "method": {"name": "r²SCAN+rVV10", "program": "dft", "known_error": "In our tests on 21 metals, its reflectance near 633 nm missed the measured one by 4 percentage points in the median, but by 19 to 28 in copper, TiN and AuAl₂, and in an earlier test by 38 in VN."}, "notes": ["The spectrum is that of independent particles, without local fields or spin–orbit coupling. The free electrons' damping isn't calculated, but taken as 0.1 eV. The transitions between bands are smeared by 0.1 eV, and their lifetimes, which would smooth peaks and dips, are left out.", "A reflectance is a flat surface's at normal incidence, and the colour is that of its mirror reflection in daylight. They and ε are means over polarisations. The film is free-standing and has that mean ε, and the sunlight is AM1.5G. The sphere is far smaller than the wavelength, and a value for a range is a mean over photon energy. The dip is the lowest clear local minimum from 390 to 750 nm, and its place is only rough.", "r²SCAN+rVV10 puts the filled d bands of Cu too high, so any transitions from them begin too low, in a true metal by some tenths of an eV. r²SCAN+rVV10 misplaces the f levels of La, so the transitions from or to them are unreliable.", "The lowest plasmon is taken as the first energy at which ε₁ rises through zero with an ε₂ under 2, or under 5 if that zero is sharp. The strongest peak of energy loss can lie far higher. Over 8 eV ε₁ often grazes zero, so the plasmon can be many eV wide, and another zero could have counted. Its energy hasn't been tested against measurement."], "values": {"unscreened_plasma_energy_of_free_electrons_eV": 4.68, "least_unscreened_plasma_energy_over_polarisations_eV": 1.46, "polarisation_of_plasmon_and_onset": "across c", "lowest_plasmon_eV": 14.49, "interband_onset_eV": null, "reflectance_percent": {"450 nm": 48, "550 nm": 48, "633 nm": 45, "650 nm": 45}, "permittivity_at_633_nm": {"ε1": 7.7, "ε2": 14}, "dip_in_reflectance": {"wavelength_nm": 700, "reflectance_percent": 44}, "interband_ε2": {"0.5 eV": 21, "0.75 eV": 23, "1 eV": 12, "1.25 eV": 9.7, "1.5 eV": 13, "2 eV": 14, "3 eV": 18, "5 eV": 8.2}, "colour_CIELAB": {"L*": 74, "a*": -1, "b*": -1, "C*": 1}, "sunlight_absorbed_by_an_opaque_piece_percent": 48, "daylight_through_a_10_nm_film_percent": 27, "width_of_hyperbolic_range_eV": 0.42, "absorption_of_a_small_sphere_in_water_um2_per_um3": {"400 to 700 nm": 13, "700 to 1350 nm": 7.0}, "mean_interband_ε2_from_800_to_2500_nm": 15}, "structure": {"origin_choice": 2, "cell": {"a": 4.365, "c": 10.387}, "sites": [["La", "2c", 0.25, 0.25, 0.2501], ["Cu", "2a", 0.75, 0.25, 0], ["Sb", "2b", 0.75, 0.25, 0.5], ["Sb", "2c", 0.25, 0.25, 0.856]], "relaxed_in": "r²SCAN+rVV10", "starting_structure": "a calculated one from the Materials Project"}, "ground_state": {"method": "r²SCAN+rVV10", "program": "dft", "energy_above_hull_meV_per_atom": 0, "magnetic_order": "none"}, "notes_on_the_results": {"notes": ["The free electrons' plasma energy is 4.68 eV (5.6 across c and 1.5 along c). The plasmon is given for light polarised across c, where the crystal conducts best. That polarisation's ε₁ first rises through zero at 1.58 eV, but with an ε₂ of 15 that is too damped to count as a plasmon. The lowest zero that is sharp, or has little loss, is the plasmon at 14.49 eV.", "Up to 8 eV, the mean ε₂ of the transitions between bands has a local peak of 18 at 2.9 eV. For light polarised across c, the ε₂ of the transitions between bands is already over 1 at 0.3 eV, the lowest energy that is looked at, so no onset is given. A clear window, in which it stays under 1 just above the plasmon, is looked for only where the plasmon lies under 5 eV.", "At 633 nm, depending on the polarisation, it reflects 46% across c and 43% along c, a contrast of 3 points.", "The absorption of a small sphere of it in water has no strong, clear peak between 0.5 and 5 eV, but rises to 61 μm² per μm³ by 5 eV. The sphere's plasmon needs ε₁ near −3.5 and a small ε₂.", "From 0.45 eV to 0.87 eV the crystal is hyperbolic: ε₁ is negative for one polarisation and positive for another, and in both larger in size than ε₂. The loss matters least at 0.64 eV, where ε is −58 + 38i across c and 17 + 13i along c. Its lower end is set by the positive ε₁, where ε is 14 + 14i along c. Its upper end is set by the positive ε₁, where ε is 14 + 14i along c. The next widest such range is from 0.94 to 1.18 eV."]}, "run_times": {"this_property": ["r²SCAN+rVV10 single point with independent-particle optics (8 atoms, 294 k-points, 80 empty bands): 24 min on 4 vCPUs (AMD EPYC)."]}}